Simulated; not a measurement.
{"formula": "MoTe2", "space_group": "P6_3/mmc", "property": "a dopant's or impurity's charge states, levels and formation energy", "of": {"defect": "K on Mo's site"}, "series": ["Guests on Mo's site in MoTe2 (P6_3/mmc)", "K on Mo's site in different crystals"], "results": {"r²SCAN+rVV10": {"method": {"name": "r²SCAN+rVV10 supercell at one k-point, searched from several starting structures in PBEsol, corrected for its size, and set against HSE06's band edges, with the energies of the states that are stable or nearly so from a larger supercell of 114 atoms at four k-points", "program": "VASP 6.6.1 for the supercells and the alignment of the band edges, and our DFT code for the host's permittivities, gap in HSE06 and competing phases, with our own scripts for the search, the relaxations and the size correction", "known_error": "As it's run here, against 16 measured levels of s and p elements on a site (12 in Si or Ge), this method was 0.09 eV off on average, or 7% of the gap (34% at worst), where guessing mid-gap is 31% off. That passed our mark. It gave no value for 2 more. The tests of the method as it's run here weren't blind: the calculation, and our rules for which values count, were refined after results on those cases had been seen, though nothing was fitted to them. Formation energies were checked only for 8 interstitial 3d metals in Si, and were 0.43 eV (16%) from measured ones on average, and mostly too low.", "formation_energies": "They are VASP's, all raised by 0.01 eV, which is our DFT code's difference from it on single points at a charge of −1, each with its own elements. That is because VASP's PAW files here are lighter."}, "values": {"host_band_gap_in_HSE06_eV": 1.19, "stable_charges": [1, 0, -1, -2, -3], "transition_levels": [{"charges": "+1/0", "above_valence_band_eV": 0.15, "below_conduction_band_eV": 1.04}, {"charges": "0/-1", "above_valence_band_eV": 0.34, "below_conduction_band_eV": 0.85}, {"charges": "-1/-2", "above_valence_band_eV": 0.68, "below_conduction_band_eV": 0.51}, {"charges": "-2/-3", "above_valence_band_eV": 1.05, "below_conduction_band_eV": 0.14}], "formation_energy_with_fermi_level_at_valence_band_top_eV": {"+2": 5.42, "+1": 5.17, "0": 5.33, "-1": 5.66, "-2": 6.35, "-3": 7.4, "-4": 8.8}, "formation_energy_with_fermi_level_in_mid_gap_eV": 5.07, "growth_for_these_energies": {"favours_the_defect": "most", "chemical_potentials_from_elements_at_0_K_eV": {"K": -2.11, "Mo": -0.86}, "in_equilibrium_with": ["solid K₂Te₅ (structure by analogy)", "solid K₂Te₃ from the Materials Project"]}, "capture_of_a_carrier": {"check_of_the_relaxation_energy": {"method": "r²SCAN+rVV10 in VASP, on its own structures, corrected for each cell's size", "in_the_first_supercell_at_one_k_point_eV": 0.07, "in_114_atoms_with_four_k_points_eV": 0.02}, "charge_before": -2, "captures": "hole", "zero_phonon_line_eV": 0.68, "relaxation_energy_eV": 0.07, "mean_phonon_energy_meV": null, "huang_rhys_factor": null, "classical_barrier_to_nonradiative_capture_eV": null, "emission_peak_if_radiative_eV": 0.61, "emission_width_at_300_K_eV": 0.14}}, "bader_charges": {"method": "Bader's partition of r²SCAN+rVV10's density in our DFT code, on VASP's structures and spins, in units of e. They are usually much smaller than formal charges.", "by_the_cell's_charge": {"+1": {"guest": 0.65, "atom_that_it_replaces": 0.68, "nearest_neighbours": [{"element": "Mo", "count": 2, "mean_charge": 0.69, "in_the_perfect_crystal": 0.68}, {"element": "Te", "count": 6, "mean_charge": -0.35, "in_the_perfect_crystal": -0.34}]}, "0": {"guest": 0.64, "atom_that_it_replaces": 0.68, "nearest_neighbours": [{"element": "Mo", "count": 2, "mean_charge": 0.67, "in_the_perfect_crystal": 0.68}, {"element": "Te", "count": 6, "mean_charge": -0.39, "in_the_perfect_crystal": -0.34}]}, "−1": {"guest": 0.63, "atom_that_it_replaces": 0.68, "nearest_neighbours": [{"element": "Mo", "count": 2, "mean_charge": 0.66, "in_the_perfect_crystal": 0.68}, {"element": "Te", "count": 6, "mean_charge": -0.43, "in_the_perfect_crystal": -0.34}]}, "−2": {"guest": 0.62, "atom_that_it_replaces": 0.68, "nearest_neighbours": [{"element": "Mo", "count": 3, "mean_charge": 0.66, "in_the_perfect_crystal": 0.68}, {"element": "Te", "count": 6, "mean_charge": -0.49, "in_the_perfect_crystal": -0.34}]}, "−3": {"guest": 0.61, "atom_that_it_replaces": 0.68, "nearest_neighbours": [{"element": "Mo", "count": 3, "mean_charge": 0.64, "in_the_perfect_crystal": 0.68}, {"element": "Te", "count": 6, "mean_charge": -0.52, "in_the_perfect_crystal": -0.34}]}}}, "second_code": {"method": "Our DFT code repeated the stable states in r²SCAN+rVV10 as single points on VASP's structures and spins, with its own PAW files and its own energies of the elements. It then searched each for a lower electronic state, with the spin free and the atoms held. The structures, the band edges, any change in a larger supercell and any hydrogen-like estimate are taken from the first calculation, so those aren't checked.", "levels_above_valence_band": {"(+1/0)": {"VASP_eV": 0.15, "dft_eV": 0.16, "difference_as_percent_of_the_gap": 0.5}, "(0/−1)": {"VASP_eV": 0.34, "dft_eV": 0.34, "difference_as_percent_of_the_gap": 0.5}, "(−1/−2)": {"VASP_eV": 0.68, "dft_eV": 0.68, "difference_as_percent_of_the_gap": 0.1}, "(−2/−3)": {"VASP_eV": 1.05, "dft_eV": 1.06, "difference_as_percent_of_the_gap": 0.5}}, "formation_energy_from_the_elements_in_mid_gap": {"VASP_eV": 3.82, "dft_eV": 3.83, "difference_as_percent": 0.2}, "search_by_charge": {"+1": "It found no state more than 0.05 eV lower.", "0": "It found no state more than 0.05 eV lower.", "−1": "It found no state more than 0.05 eV lower.", "−2": "It found no state more than 0.05 eV lower.", "−3": "It found no state more than 0.05 eV lower."}}, "g0w0": {"method": "Our DFT code ran G₀W₀ from r²SCAN, without spin–orbit coupling, on the host's own cell, with a k-mesh of 5×5×2, and on the defect's closed shells, with the supercell's 54 sites and one k-point. A closed shell's quasiparticle gives the level with the atoms held, and our own code corrects that for the cell's size, taking its charge as a point. It also adds the change that treating the layers as dielectric slabs makes to r²SCAN+rVV10's level in that cell. VASP's energy of the relaxation that follows is added where an electron leaves, and subtracted where one arrives. A level that takes several electrons at once is the mean of its steps. These levels weren't converged in the cell's size or checked against measurements, and a d or f level can depend strongly on the functional from which G₀W₀ starts.", "host's_gap_eV": 1.09, "levels": {"(+1/0)": {"r²SCAN+rVV10's_level_as_percent_of_HSE06's_gap": 13, "G₀W₀'s_level_above_its_valence_band_eV": 0.04, "as_percent_of_its_gap": 4, "steps": [{"from_charge": 1, "to_charge": 0, "G₀W₀'s_level_with_the_atoms_held_eV": 0.43, "r²SCAN+rVV10's_relaxation_energy_eV": 0.04, "change_in_a_larger_supercell_eV": -0.34}]}}}}, "HSE06": {"method": {"name": "HSE06 supercell at one k-point, with the atoms relaxed from where r²SCAN+rVV10 left them after a search in PBEsol, and corrected for its size, with r²SCAN+rVV10's changes of energy in a larger supercell of 114 atoms at four k-points", "program": "Our DFT code, after the semilocal runs in VASP 6.6.1, with our own scripts for the search, the relaxations and the size correction", "known_error": "As it's run here, against 18 measured levels of s and p elements on a site (13 in Si or Ge), this method was 0.08 eV off on average, or 9% of the gap (36% at worst), and mostly too high, where guessing mid-gap is 32% off. That passed our mark. The tests of the method as it's run here weren't blind: the calculation, and our rules for which values count, were refined after results on those cases had been seen, though nothing was fitted to them."}, "values": {"host_band_gap_eV": 1.21, "stable_charges": [1, 0, -1, -2, -3], "transition_levels": [{"charges": "+1/0", "above_valence_band_eV": 0.07, "below_conduction_band_eV": 1.13}, {"charges": "0/-1", "above_valence_band_eV": 0.17, "below_conduction_band_eV": 1.04}, {"charges": "-1/-2", "above_valence_band_eV": 0.57, "below_conduction_band_eV": 0.64}, {"charges": "-2/-3", "above_valence_band_eV": 0.94, "below_conduction_band_eV": 0.27}], "capture_of_a_carrier": {"check_of_the_relaxation_energy": {"method": "r²SCAN+rVV10 in VASP, on its own structures, corrected for each cell's size", "in_the_first_supercell_at_one_k_point_eV": 0.12, "in_114_atoms_with_four_k_points_eV": 0.03, "note": "If the defect's level is nearly degenerate, those four can hide a real Jahn–Teller distortion, and that cell's value may itself be too low."}, "doubt": "In r²SCAN+rVV10 a larger supercell with four k-points makes the relaxation energy 75% lower. If the defect's level is nearly degenerate, those four can hide a real Jahn–Teller distortion, and that cell's value may itself be too low. Neither cell's value is known to be right. This capture's own is the first cell's, so it and the distance, Huang–Rhys factor, barrier and emission that go with it can't be trusted. The zero-phonon line doesn't depend on it.", "charge_before": -1, "captures": "electron", "zero_phonon_line_eV": 0.64, "relaxation_energy_eV": 0.06, "mean_phonon_energy_meV": null, "huang_rhys_factor": null, "classical_barrier_to_nonradiative_capture_eV": null, "emission_peak_if_radiative_eV": null, "emission_width_at_300_K_eV": null}}}, "DD-RSH-CAM": {"method": {"name": "DD-RSH-CAM supercell at one k-point, with the atoms relaxed from where r²SCAN+rVV10 left them after a search in PBEsol, and corrected for its size, with r²SCAN+rVV10's changes of energy in a larger supercell of 114 atoms at four k-points", "program": "Our DFT code, after the semilocal runs in VASP 6.6.1, with our own scripts for the search, the relaxations and the size correction", "known_error": "As it's run here, against 16 measured levels of s and p elements on a site (13 in Si or Ge), this method was 0.10 eV off on average, or 10% of the gap (42% at worst), and mostly too high, where guessing mid-gap is 31% off. That passed our mark. It gave no value for 2 more. The tests of the method as it's run here weren't blind: the calculation, and our rules for which values count, were refined after results on those cases had been seen, though nothing was fitted to them."}, "values": {"host_band_gap_eV": 1.14, "stable_charges": null, "transition_levels": [{"charges": "+1/0", "above_valence_band_eV": null, "below_conduction_band_eV": null}, {"charges": "0/-1", "above_valence_band_eV": null, "below_conduction_band_eV": null}, {"charges": "-1/-2", "above_valence_band_eV": null, "below_conduction_band_eV": null}, {"charges": "-2/-3", "above_valence_band_eV": null, "below_conduction_band_eV": null}]}}}, "agreement": "The functionals r²SCAN+rVV10 and HSE06 agree that this defect can turn positive (a donor level) or negative (an acceptor level), and that it is stable at a charge of +1, 0, −1, −2 and −3. A level counts here however deep it is, and needn't dope the crystal. The defect has no settled list of charges in DD-RSH-CAM. Of the levels that can be compared, (0/−1) differs most: r²SCAN+rVV10 and HSE06 put it 29% and 14% of the way up their gaps, and differ by 15% of the gap. Levels that aren't settled in DD-RSH-CAM are left out of this comparison, and may differ more. These results aren't independent: the hybrids start from r²SCAN+rVV10's structures and spins, or from each other's, and try no other charge, and r²SCAN+rVV10 takes HSE06's band edges.", "formation_energy_from_the_elements_in_mid_gap": {"about": "The guest comes from its element at 0 K, and any atom that it replaces returns to its own, so no compound limits their chemical potentials. The Fermi level is in the middle of HSE06's gap, and each method has its own lowest charge there. The elements have r²SCAN's structures and magnetic orders in each method, but for weak moments and moves worth under 0.05 eV, and any change that r²SCAN found in a larger supercell is added in each. Unless it's noted otherwise, the r²SCAN and rev-vdW-DF2 values are VASP's, shifted by our DFT code's difference from it on single points in r²SCAN. The HSE06 value comes from the same code and supercells as its levels, with no dispersion forces. The rev-vdW-DF2 value comes from single points in VASP on r²SCAN's structures and spins, at each charge within 0.5 eV of the lowest in r²SCAN. HSE06's and rev-vdW-DF2's formation energies haven't been checked against measurements. The charge in mid-gap is −1 in r²SCAN+rVV10, −2 in HSE06, −1 in rev-vdW-DF2. HSE06's value rests on elemental Mo, and a hybrid is poorly suited to a metal with partly filled d bands.", "r²SCAN+rVV10": {"program": "VASP, shifted towards our DFT code", "charge": -1, "energy_eV": 3.83}, "HSE06": {"program": "our DFT code", "charge": -2, "energy_eV": 4.19, "by_charge_with_fermi_level_at_valence_band_top_eV": {"+1": 4.58, "0": 4.66, "−1": 4.83, "−2": 5.4, "−3": 6.33}}, "rev-vdW-DF2": {"program": "VASP, shifted towards our DFT code", "charge": -1, "energy_eV": 3.6}, "agreement": {"on_the_sign": "they agree", "spread_eV": 0.59, "spread_as_percent_of_the_mean_size": 15}}, "explaining_quantities": {"about": "These are for the first supercell, and the charges that came out stable, except those whose energy is only an estimate. Each functional relaxes from the last one's structure, and stops once it's predicted to gain under 8 meV more (16 in r²SCAN, after its first step), so distances may be a few hundredths of an Å off its own minimum, or still the last one's. One k-point can split bonds that should be equal, by as much as 6% for a soft centre in a narrow gap, and so a splitting of that size doesn't show a real distortion. A guest's move off its site may be false too. Orbitals are Kohn–Sham ones at the supercell's one k-point, which misses the band edges, and count from that functional's own valence-band top with no correction for the cell's charge, so they aren't transition levels. The nearest atoms needn't all be bonded.", "host_band_edges_on_r²SCAN+rVV10's_structure_with_the_mean_potentials_aligned": {"r²SCAN+rVV10": {"valence_band_top_eV": 0.0, "conduction_band_bottom_eV": 0.86}, "HSE06": {"valence_band_top_eV": -0.25, "conduction_band_bottom_eV": 0.94}}, "host_static_permittivity_in_r²SCAN_principal_values": [8.9, 20.4, 20.4], "r²SCAN+rVV10": {"moments_and_shares": "within VASP's atomic spheres", "nearest_atoms_of_the_replaced_atom_Å": {"Te": [2.71, 2.71, 2.72, 2.72, 2.72, 2.72]}, "by_charge": {"+1": {"nearest_atoms_Å": {"Te": [2.98, 2.99, 3.0, 3.09, 3.09, 3.1], "Mo": [3.53, 3.53]}, "guest_off_its_site_Å": 0.33, "largest_move_of_a_host_atom_Å": 0.57, "the_cell's_moment_μB": 0, "highest_filled_orbital": {"eV": -0.02, "percent_on_the_guest": 2}, "lowest_empty_orbital": {"eV": 0.23, "percent_on_the_guest": 2}}, "0": {"nearest_atoms_Å": {"Te": [2.98, 2.98, 3.01, 3.06, 3.07, 3.09], "Mo": [3.5, 3.51]}, "guest_off_its_site_Å": 0.34, "largest_move_of_a_host_atom_Å": 0.55, "the_cell's_moment_μB": 1, "moment_on_the_guest_μB": 0.01, "highest_filled_orbital": {"eV": 0.17, "percent_on_the_guest": 2}, "lowest_empty_orbital": {"eV": 0.39, "percent_on_the_guest": 3}}, "-1": {"nearest_atoms_Å": {"Te": [3.0, 3.0, 3.01, 3.01, 3.02, 3.03], "Mo": [3.52, 3.55]}, "guest_off_its_site_Å": 0.17, "largest_move_of_a_host_atom_Å": 0.38, "the_cell's_moment_μB": 2, "moment_on_the_guest_μB": 0.04, "highest_filled_orbital": {"eV": 0.26, "percent_on_the_guest": 4}, "lowest_empty_orbital": {"eV": 0.42, "percent_on_the_guest": 3}}, "-2": {"nearest_atoms_Å": {"Te": [3.0, 3.0, 3.0, 3.0, 3.01, 3.01], "Mo": [3.63, 3.64, 3.65, 3.66, 3.72, 3.73]}, "guest_off_its_site_Å": 0.06, "largest_move_of_a_host_atom_Å": 0.31, "the_cell's_moment_μB": 1, "moment_on_the_guest_μB": 0.01, "highest_filled_orbital": {"eV": 0.36, "percent_on_the_guest": 4}, "lowest_empty_orbital": {"eV": 0.67, "percent_on_the_guest": 1}}, "-3": {"nearest_atoms_Å": {"Te": [2.99, 2.99, 2.99, 2.99, 3.0, 3.0], "Mo": [3.61, 3.62, 3.64, 3.66, 3.71, 3.71]}, "guest_off_its_site_Å": 0.07, "largest_move_of_a_host_atom_Å": 0.31, "the_cell's_moment_μB": 2, "moment_on_the_guest_μB": 0.01, "highest_filled_orbital": {"eV": 0.56, "percent_on_the_guest": 2}, "lowest_empty_orbital": {"eV": 0.93, "percent_on_the_guest": 1}}}}, "HSE06": {"moments_and_shares": "Hirshfeld's and Voronoi's, in our DFT code", "nearest_atoms_of_the_replaced_atom_Å": {"Te": [2.7, 2.7, 2.71, 2.71, 2.71, 2.71]}, "by_charge": {"+1": {"nearest_atoms_Å": {"Te": [2.99, 2.99, 2.99, 3.09, 3.1, 3.11], "Mo": [3.54, 3.54]}, "guest_off_its_site_Å": 0.37, "largest_move_of_a_host_atom_Å": 0.62, "the_cell's_moment_μB": 0, "highest_filled_orbital": {"eV": -0.05, "percent_on_the_guest": 2}, "lowest_empty_orbital": {"eV": 0.52, "percent_on_the_guest": 3}}, "0": {"nearest_atoms_Å": {"Te": [2.98, 2.99, 3.02, 3.07, 3.07, 3.1], "Mo": [3.5, 3.52]}, "guest_off_its_site_Å": 0.36, "largest_move_of_a_host_atom_Å": 0.59, "the_cell's_moment_μB": 1, "moment_on_the_guest_μB": 0.02, "highest_filled_orbital": {"eV": 0.16, "percent_on_the_guest": 3}, "lowest_empty_orbital": {"eV": 0.72, "percent_on_the_guest": 4}}, "-1": {"nearest_atoms_Å": {"Te": [3.0, 3.01, 3.01, 3.01, 3.03, 3.04], "Mo": [3.56, 3.59, 3.7, 3.74, 3.75]}, "guest_off_its_site_Å": 0.12, "largest_move_of_a_host_atom_Å": 0.39, "the_cell's_moment_μB": 2, "moment_on_the_guest_μB": 0.06, "highest_filled_orbital": {"eV": 0.29, "percent_on_the_guest": 5}, "lowest_empty_orbital": {"eV": 0.67, "percent_on_the_guest": 4}}, "-2": {"nearest_atoms_Å": {"Te": [3.01, 3.01, 3.01, 3.01, 3.01, 3.01], "Mo": [3.64, 3.65, 3.65, 3.65, 3.7, 3.71]}, "guest_off_its_site_Å": 0.05, "largest_move_of_a_host_atom_Å": 0.33, "the_cell's_moment_μB": 1, "moment_on_the_guest_μB": 0.02, "highest_filled_orbital": {"eV": 0.38, "percent_on_the_guest": 4}, "lowest_empty_orbital": {"eV": 1.11, "percent_on_the_guest": 2}}, "-3": {"nearest_atoms_Å": {"Te": [2.99, 2.99, 2.99, 2.99, 3.0, 3.0], "Mo": [3.61, 3.62, 3.66, 3.67, 3.73, 3.73]}, "guest_off_its_site_Å": 0.09, "largest_move_of_a_host_atom_Å": 0.32, "the_cell's_moment_μB": 2, "moment_on_the_guest_μB": 0.03, "highest_filled_orbital": {"eV": 0.61, "percent_on_the_guest": 3}, "lowest_empty_orbital": {"eV": 1.3, "percent_on_the_guest": 2}}}}, "DD-RSH-CAM": {"moments_and_shares": "Hirshfeld's and Voronoi's, in our DFT code", "nearest_atoms_of_the_replaced_atom_Å": {"Te": [2.7, 2.7, 2.71, 2.71, 2.71, 2.71]}, "by_charge": {"+1": {"is_settled": false, "nearest_atoms_Å": {"Te": [2.99, 2.99, 3.0, 3.09, 3.1, 3.1], "Mo": [3.54, 3.54]}, "guest_off_its_site_Å": 0.36, "largest_move_of_a_host_atom_Å": 0.61, "the_cell's_moment_μB": 0, "highest_filled_orbital": {"eV": -0.01, "percent_on_the_guest": 3}, "lowest_empty_orbital": {"eV": 0.5, "percent_on_the_guest": 3}}, "0": {"is_settled": false, "nearest_atoms_Å": {"Te": [2.98, 2.99, 3.03, 3.06, 3.06, 3.11], "Mo": [3.51, 3.51]}, "guest_off_its_site_Å": 0.34, "largest_move_of_a_host_atom_Å": 0.58, "the_cell's_moment_μB": 1, "moment_on_the_guest_μB": 0.01, "highest_filled_orbital": {"eV": 0.15, "percent_on_the_guest": 4}, "lowest_empty_orbital": {"eV": 0.68, "percent_on_the_guest": 4}}, "-1": {"is_settled": false, "nearest_atoms_Å": {"Te": [3.01, 3.01, 3.01, 3.01, 3.04, 3.05], "Mo": [3.56, 3.58, 3.71, 3.74, 3.75]}, "guest_off_its_site_Å": 0.13, "largest_move_of_a_host_atom_Å": 0.39, "the_cell's_moment_μB": 2, "moment_on_the_guest_μB": 0.06, "highest_filled_orbital": {"eV": 0.3, "percent_on_the_guest": 4}, "lowest_empty_orbital": {"eV": 0.66, "percent_on_the_guest": 4}}, "-2": {"is_settled": false, "nearest_atoms_Å": {"Te": [3.01, 3.01, 3.02, 3.02, 3.02, 3.02], "Mo": [3.64, 3.64, 3.65, 3.65, 3.71, 3.72]}, "guest_off_its_site_Å": 0.05, "largest_move_of_a_host_atom_Å": 0.33, "the_cell's_moment_μB": 1, "moment_on_the_guest_μB": 0.02, "highest_filled_orbital": {"eV": 0.39, "percent_on_the_guest": 4}, "lowest_empty_orbital": {"eV": 1.03, "percent_on_the_guest": 2}}, "-3": {"is_settled": false, "nearest_atoms_Å": {"Te": [3.0, 2.99, 3.0, 3.0, 3.01, 3.01], "Mo": [3.61, 3.62, 3.66, 3.66, 3.72, 3.73]}, "guest_off_its_site_Å": 0.09, "largest_move_of_a_host_atom_Å": 0.33, "the_cell's_moment_μB": 2, "moment_on_the_guest_μB": 0.03, "highest_filled_orbital": {"eV": 0.54, "percent_on_the_guest": 3}, "lowest_empty_orbital": {"eV": 1.2, "percent_on_the_guest": 2}}}}}, "structure": {"host": {"relaxed_in": "r²SCAN+rVV10", "relaxed_by": "our DFT code", "cell": {"a": 3.542, "c": 14.181}, "sites": [["Mo", "2c", "1/3", "2/3", 0.25], ["Te", "4f", "1/3", "2/3", 0.6235]], "starting_structure": "a measured one from the Crystallography Open Database"}, "defect_in_r²SCAN+rVV10": {"supercell_vectors_Å": [[10.627, 0.0, 0.0], [5.313, 9.203, 0.0], [0.0, 0.0, 14.181]], "the_16_nearest_atoms_from_the_guest_by_charge_Å": {"+1": [["Te", -0.31, 2.5, -1.59], ["Te", 2.01, -1.51, -1.61], ["Te", -2.15, -1.24, -1.67], ["Te", -1.94, -1.11, 2.13], ["Te", 1.8, -1.35, 2.12], ["Te", -0.27, 2.23, 2.14], ["Mo", 1.51, 3.17, 0.36], ["Mo", 3.51, -0.28, 0.36], ["Mo", -3.75, -0.13, 0.34], ["Mo", -2.0, -3.18, 0.33], ["Mo", 1.78, -3.47, 0.32], ["Mo", -2.12, 3.27, 0.33], ["Te", 3.25, 1.87, -1.37], ["Te", 3.28, 1.9, 2.08], ["Te", -0.19, -4.2, -1.44], ["Te", -3.73, 1.94, -1.45]], "0": [["Te", 1.94, -1.52, -1.68], ["Te", -0.35, 2.44, -1.67], ["Te", -2.15, -1.24, -1.69], ["Te", 1.76, -1.38, 2.1], ["Te", -0.31, 2.2, 2.11], ["Te", -1.97, -1.14, 2.09], ["Mo", 1.47, 3.16, 0.31], ["Mo", 3.48, -0.31, 0.3], ["Mo", -3.81, -0.17, 0.28], ["Mo", -2.05, -3.22, 0.28], ["Mo", -2.15, 3.22, 0.28], ["Mo", 1.72, -3.48, 0.27], ["Te", 3.19, 1.84, -1.41], ["Te", 3.23, 1.86, 2.0], ["Te", -3.77, 1.91, -1.49], ["Te", -0.23, -4.23, -1.49]], "-1": [["Te", -0.22, 2.3, -1.91], ["Te", 1.89, -1.35, -1.9], ["Te", -0.21, 2.28, 1.95], ["Te", 1.88, -1.34, 1.92], ["Te", -2.05, -1.19, -1.87], ["Te", -2.04, -1.19, 1.9], ["Mo", 1.54, 3.17, 0.02], ["Mo", 3.54, -0.27, 0.02], ["Mo", -2.0, 3.18, 0.02], ["Mo", 1.78, -3.34, 0.02], ["Mo", -2.0, -3.21, 0.02], ["Mo", -3.78, -0.15, 0.02], ["Te", 3.31, 1.9, -1.69], ["Te", 3.31, 1.9, 1.72], ["Te", -3.68, 1.94, -1.75], ["Te", -3.68, 1.94, 1.79]], "-2": [["Te", 1.95, -1.19, 1.94], ["Te", -0.04, 2.29, -1.94], ["Te", 1.95, -1.19, -1.94], ["Te", -0.04, 2.28, 1.95], ["Te", -2.0, -1.16, -1.92], ["Te", -2.0, -1.16, 1.92], ["Mo", -1.81, 3.15, 0.0], ["Mo", 1.83, -3.15, 0.0], ["Mo", 3.65, -0.15, 0.0], ["Mo", 1.71, 3.24, 0.0], ["Mo", -3.72, -0.11, 0.0], ["Mo", -1.97, -3.16, 0.0], ["Te", 3.41, 1.97, -1.74], ["Te", 3.41, 1.97, 1.74], ["Te", -0.06, -4.09, 1.75], ["Te", -0.06, -4.09, -1.74]], "-3": [["Te", -0.06, 2.27, -1.95], ["Te", 1.93, -1.2, 1.94], ["Te", -0.06, 2.27, 1.95], ["Te", 1.93, -1.2, -1.95], ["Te", -1.99, -1.16, 1.91], ["Te", -2.0, -1.16, -1.91], ["Mo", 1.65, 3.22, 0.0], ["Mo", 3.62, -0.2, 0.0], ["Mo", -1.82, 3.16, 0.0], ["Mo", 1.83, -3.17, 0.0], ["Mo", -3.7, -0.12, 0.0], ["Mo", -1.93, -3.16, 0.0], ["Te", 3.42, 1.96, -1.7], ["Te", 3.42, 1.96, 1.71], ["Te", -3.57, 1.98, 1.75], ["Te", -3.57, 1.98, -1.75]]}}}, "notes": {"on all the methods": ["Charges from +3 to −5 were calculated, in a supercell of 54 atoms whose images lie 10.6 Å apart. There, at one mean-value k-point, away from Γ, VASP relaxed 90 defect structures with PBEsol, and then, with r²SCAN+rVV10, the best at each charge that the defect held. A relaxation stops, often at its first step in the second functional, once it is predicted to gain under 4 meV more in the first or 8 meV in the second (16 after its first step), and that gain is counted. One that runs out of steps may have up to 50 meV left. The size correction (after Kumagai and Oba) uses a static permittivity of 9 to 20 by axis. That correction takes the crystal as uniform, and served for the search's comparisons of sites, structures and spins in PBEsol and r²SCAN+rVV10, and for relaxation energies. For the formation energies and levels it was then replaced, in each functional and supercell, by a like correction for a Gaussian charge in a stack of dielectric slabs, one for each layer, with 0.5 Å of vacuum between them and the same overall permittivities. That includes a dipole across the nearest gap between layers, whose size was matched to the far atoms' potentials. None of the tests against measurements used the slabs. Of the structures in PBEsol, 44 began from random distortions, at charges of +2, +1, 0, −1, −2, −3 and −4. Where PBEsol left other forms near the best there, the lowest few were relaxed in r²SCAN+rVV10 too. That stage found no clearly lower state that is counted. Since the first supercell's size can decide between close structures, one more of them, at a charge of −1, was relaxed in r²SCAN+rVV10 in a larger one too. No clearly lower state came of that.", "This K has no valence electron left to give once the defect's charge is −3, so at +1 the further holes are on the host's atoms.", "Only the nearest neighbours are listed, so longer bonds may be left out.", "Every value leaves out spin–orbit coupling, which in r²SCAN+rVV10 hardly changes the host's gap.", "The host was relaxed with its symmetry kept. On a coarser k-mesh that both codes took, VASP's gap with the supercell's PAW files differs from our DFT code's in HSE06 by −0.004 eV (−0.3%), and in DD-RSH-CAM by +0.008 eV (+0.7%).", "DD-RSH-CAM's share of exact exchange comes from the electronic permittivity in r²SCAN, and wasn't made self-consistent. Fitted to the screening in the random-phase approximation on r²SCAN's bands, its inverse range is 1.32 Å⁻¹.", "The search can still miss a lower structure. In 91 settled defects of a random sample, twelve further random starting structures at each charge that they held lowered the least energy at some Fermi level by over 0.1 eV in 11, in r²SCAN's first supercell. The median of those falls was 0.4 eV (17% of the gap), and the largest 1.9 eV. Counting unstable charges too, 27 of 424 states fell by over 0.1 eV. This record's values include no such further random structures.", "To scale any error here, 0.1 eV is 8.4% of this crystal's gap in HSE06. The tests and other runs of ours that the methods' notes cite mostly used earlier builds of the programs."], "on r²SCAN+rVV10": ["Aligned by the mean electrostatic potential, HSE06's valence-band top lies 0.25 eV below r²SCAN+rVV10's, and its conduction-band bottom 0.08 eV above r²SCAN+rVV10's, whose gap is 0.86 eV with the supercell's settings. Unless it is said below, a deep level stays put while those edges move, so its depth changes by that edge's shift.", "With r²SCAN+rVV10, VASP also relaxed the states that are stable or nearly so in a larger supercell, of 114 atoms whose images lie 15.4 Å apart, and corrected them likewise. That changed their energies by +0.28 eV at +2, +0.14 eV at +1, −0.20 eV at 0, −0.45 eV at −1, −0.52 eV at −2, −0.51 eV at −3 and −0.57 eV at −4. In that cell they and the perfect crystal were last relaxed with four k-points in place of one, which by itself changed their energies by up to 0.02 eV, except that a state with a trapped or a widely spread carrier kept one, and takes that change from a state without it. The results include those changes, while the structures and the relaxation that follows a capture are the first cell's. Any other charge takes the change of the nearest one that was repeated. Counting from the valence-band top, the first cell alone gave (+1/0) at 0.49 eV; (0/−1) at 0.58 eV; (−1/−2) at 0.76 eV; (−2/−3) at 1.04 eV. A still larger cell might move (+1/0), (0/−1) and the formation energy by up to as much again, either way.", "At a charge of −3, with two unpaired electrons and 72% of the atoms' spin on four Mo, it has 6 Te at 2.99 Å and 3 Mo at 3.61 to 3.64 Å, where Mo had 6 Te at 2.72 Å and 3 Mo at 3.54 Å. At a charge of −2, with one unpaired electron and 89% of the atoms' spin on six Mo, it has 6 Te at 3.00 Å and 3 Mo at 3.64 Å, where Mo had 6 Te at 2.72 Å and 3 Mo at 3.54 Å. At a charge of −1, with two unpaired electrons and 69% of the atoms' spin on five Mo, it has 6 Te at 3.00 to 3.03 Å and 2 Mo at 3.52 to 3.55 Å, where Mo had 6 Te at 2.72 Å and 2 Mo at 3.54 Å. At a charge of 0, with one unpaired electron and 52% of the atoms' spin on two Mo, it has 6 Te at 2.98 to 3.09 Å and 2 Mo at 3.51 Å, where Mo had 6 Te at 2.72 Å and 2 Mo at 3.54 Å, and lies 0.3 Å off the site. At a charge of +1, it has 6 Te at 2.98 to 3.10 Å and 2 Mo at 3.53 Å, where Mo had 6 Te at 2.72 Å and 2 Mo at 3.54 Å, and lies 0.3 Å off the site.", "At a charge of −2 the defect can capture a hole from the valence-band top, which frees 0.68 eV. The atoms then move, by 4.1 amu^½ Å in mass-weighted distance, and give 0.07 eV to phonons, so the emission peaks at 0.61 eV. They relax too little within the cell for the phonons' energy to be told from noise, but by a classical estimate the band is 0.14 eV wide at half its height at 300 K. As it came, that energy is 15 meV, for a Huang–Rhys factor of 4.7, which is only for information. The two states' parabolas cross 1.4 eV up, which is the classical barrier to capture without light. Any error in HSE06's gap passes into these energies. With so little relaxation the barrier can't be told from noise either. In our tests of an earlier version of this method in GaN, emission peaks were 0.15 to 0.9 eV too low, or 4 to 26% of its gap.", "Each layer's mean position in its plane was held, since in a supercell one defect can make whole layers slide, as it couldn't in a large crystal. The spin isn't settled, since in the first supercell, with two unpaired electrons the charge of +1 lies only about 0.07 eV higher than with none; and with three unpaired electrons the charge of 0 lies only about 0.01 eV higher than with one; and with no unpaired electrons the charge of −1 lies only about 0.01 eV higher than with two; and with three unpaired electrons the charge of −2 lies only about 0.01 eV higher than with one; and with no unpaired electrons the charge of −3 lies only about 0.13 eV higher than with two. That near the conduction-band bottom, and at so high a charge, (−2/−3) may not lie in the gap at all, given the error of the correction for the cell's size.", "These numbers aren't settled, and are only for information. With the Fermi level at the valence-band top, the formation energy came out at 10.75 eV at a charge of −5.", "At a charge of +2, where it isn't stable, the last carriers may be the band's own, which only so small a cell holds near the defect. The level (+1/0) lies inside r²SCAN's own valence band, and would leave the gap if it moved with that edge to HSE06's. The charge 0 is stable by only 0.09 eV, which is within this method's error, so it may not be stable at all.", "The chemical potentials rest on energies at 0 K in r²SCAN+rVV10, by our DFT code, of the elements, the host and any competing phases, each relaxed within its symmetry and searched for lower magnetic states in small cells. Those phases were picked from lists of known and predicted crystals by earlier calculations and learned potentials' estimates, so one may have been missed. Unmeasured cells that seem to be only the host with a little of the guest weren't counted.", "The potentials depend on a compound of which our lists have no measured structure. If it isn't really so stable, the defect would usually cost less."], "on HSE06": ["Our DFT code then relaxed the perfect cell and 13 of the defect's structures in HSE06, on the same lattice but without dispersion forces. The perfect cell's atoms moved by up to 0.02 Å, which gained 0.13 eV, and the defect's structures were given the same moves beforehand. The valence-band top and the gap of 1.21 eV are HSE06's by our DFT code for the crystal's own cell, whose atoms were relaxed likewise, but on a k-mesh and with its symmetry kept. That widened the gap by 0.02 eV.", "At each structure's end our DFT code searched for a lower electronic state, with the net spin free. The atoms were held in that search, so it can miss a state that is lower only once they have moved. At a charge of −5 it found a state 0.41 eV lower, with a net moment of 0.0 μB, which isn't counted, since the host's atoms take moments in it.", "With r²SCAN+rVV10, VASP also relaxed the states that are stable or nearly so in a larger supercell, of 114 atoms whose images lie 15.4 Å apart, and corrected them likewise. That changed their energies by +0.28 eV at +2, +0.14 eV at +1, −0.20 eV at 0, −0.45 eV at −1, −0.52 eV at −2, −0.51 eV at −3 and −0.57 eV at −4. In that cell they and the perfect crystal were last relaxed with four k-points in place of one, which by itself changed their energies by up to 0.02 eV, except that a state with a trapped or a widely spread carrier kept one, and takes that change from a state without it. HSE06 wasn't run in that cell, and its energies at those charges are given the same changes. A still larger cell might move a level by up to as much again, either way. Any other charge takes the change of the nearest one that was repeated.", "As the Fermi level rises through the gap, the defect's charge goes from +1 to 0, then −1, then −2, then −3. (+1/0) lies 0.07 eV above the valence-band top and 1.13 eV below the conduction-band bottom. (0/−1) lies 0.17 eV above the valence-band top and 1.04 eV below the conduction-band bottom. (−1/−2) lies 0.57 eV above the valence-band top and 0.64 eV below the conduction-band bottom. (−2/−3) lies 0.94 eV above the valence-band top and 0.27 eV below the conduction-band bottom.", "Counting from the valence-band top, the study from r²SCAN+rVV10's energies, in HSE06's gap of 1.19 eV on r²SCAN's structure, has (+1/0) at 0.15 eV; (0/−1) at 0.34 eV; (−1/−2) at 0.68 eV; (−2/−3) at 1.05 eV.", "At a charge of −3, with two unpaired electrons and 79% of the atoms' spin on six Mo, it has 6 Te at 3.00 Å and 2 Mo at 3.62 Å, where Mo had 6 Te at 2.71 Å and 2 Mo at 3.54 Å. At a charge of −2, with one unpaired electron and 88% of the atoms' spin on six Mo, it has 6 Te at 3.01 Å and 4 Mo at 3.65 Å, where Mo had 6 Te at 2.71 Å and 4 Mo at 3.54 Å. At a charge of −1, with two unpaired electrons and 73% of the atoms' spin on six Mo, it has 6 Te at 3.00 to 3.04 Å and 2 Mo at 3.56 to 3.59 Å, where Mo had 6 Te at 2.71 Å and 2 Mo at 3.54 Å. At a charge of 0, with one unpaired electron and 66% of the atoms' spin on four Mo, it has 6 Te at 2.98 to 3.10 Å and 2 Mo at 3.51 Å, where Mo had 6 Te at 2.71 Å and 2 Mo at 3.54 Å, and lies 0.4 Å off the site. At a charge of +1, it has 6 Te at 2.99 to 3.11 Å and 2 Mo at 3.54 Å, where Mo had 6 Te at 2.71 Å and 2 Mo at 3.54 Å, and lies 0.4 Å off the site.", "The defect's own relaxation in HSE06 gained 0.02 eV at +2, 0.03 eV at +1, 0.03 eV at 0, 0.06 eV at −1, 0.03 eV at −2, 0.02 eV at −3, 0.03 eV at −4 and 0.01 eV at −5.", "At a charge of −1 the defect can capture an electron from the conduction-band bottom, which frees 0.64 eV. The atoms then move, by 2.8 amu^½ Å in mass-weighted distance, and give 0.06 eV to phonons. They relax too little within the cell for the phonons' energy to be told from noise. Any error in HSE06's gap passes into these energies. This hybrid's light, as it's calculated here, wasn't checked against measurement. In r²SCAN+rVV10 a larger supercell with four k-points makes the relaxation energy 75% lower. If the defect's level is nearly degenerate, those four can hide a real Jahn–Teller distortion, and that cell's value may itself be too low. Neither cell's value is known to be right. This capture's own is the first cell's, so it and the distance, Huang–Rhys factor, barrier and emission that go with it can't be trusted. The zero-phonon line doesn't depend on it.", "Each layer's mean position in its plane was held, since in a supercell one defect can make whole layers slide, as it couldn't in a large crystal. That near the conduction-band bottom, and at so high a charge, (−2/−3) may not lie in the gap at all, given the error of the correction for the cell's size.", "The charge 0 is stable by only 0.05 eV, which is within this method's error, so it may not be stable at all. The level (+1/0) lies so near the valence-band top that the charge +1 may not be stable."], "on DD-RSH-CAM": ["Our DFT code then relaxed the perfect cell and 13 of the defect's structures in DD-RSH-CAM, on the same lattice but without dispersion forces. The perfect cell's atoms moved by up to 0.02 Å, which gained 0.09 eV, and the defect's structures were given the same moves beforehand. The valence-band top and the gap of 1.14 eV are DD-RSH-CAM's by our DFT code for the crystal's own cell, whose atoms were relaxed likewise, but on a k-mesh and with its symmetry kept. That widened the gap by 0.01 eV. DD-RSH-CAM's share of exact exchange falls from 100% at short range to 6% at long range, which is the inverse of the crystal's electronic permittivity, and is half way between at 0.4 Å. Where a band edge is made of d levels whose shell isn't full, DD-RSH-CAM's gap can be far too wide: by 1 to 3 eV in the monoxides from MnO to NiO (Liu et al., 2020, J. Phys.: Condens. Matter 32, 015502). In our tests it is 0.7 eV too wide in TiO₂, whose shell is empty, and in LiCoO₂, whose cobalt has no moment, it is 6.5 eV where HSE06 gives 4.2.", "At each structure's end our DFT code searched for a lower electronic state, with the net spin free. The atoms were held in that search, so it can miss a state that is lower only once they have moved. At a charge of +1 it found a state 0.04 eV lower, with a net moment of 0.0 μB, which isn't counted, since the host's atoms take moments in it. At a charge of −2 it found a state 0.04 eV lower, with a net moment of 1.0 μB, which isn't counted, since the host's atoms take moments in it. At a charge of −5 that search didn't finish.", "With r²SCAN+rVV10, VASP also relaxed the states that are stable or nearly so in a larger supercell, of 114 atoms whose images lie 15.4 Å apart, and corrected them likewise. That changed their energies by +0.28 eV at +2, +0.14 eV at +1, −0.20 eV at 0, −0.45 eV at −1, −0.52 eV at −2, −0.51 eV at −3 and −0.57 eV at −4. In that cell they and the perfect crystal were last relaxed with four k-points in place of one, which by itself changed their energies by up to 0.02 eV, except that a state with a trapped or a widely spread carrier kept one, and takes that change from a state without it. DD-RSH-CAM wasn't run in that cell, and its energies at those charges are given the same changes. A still larger cell might move a level by up to as much again, either way. Any other charge takes the change of the nearest one that was repeated.", "As the Fermi level rises through the gap, the defect's charge seems to go from +1 to 0, then −1, then −2, then −3. (+1/0) isn't settled, and came out 0.00 eV above the valence-band top and 1.14 eV below the conduction-band bottom. (0/−1) isn't settled, and came out 0.19 eV above the valence-band top and 0.95 eV below the conduction-band bottom. (−1/−2) isn't settled, and came out 0.59 eV above the valence-band top and 0.55 eV below the conduction-band bottom. (−2/−3) isn't settled, and came out 0.91 eV above the valence-band top and 0.23 eV below the conduction-band bottom.", "Counting from the valence-band top, the study from r²SCAN+rVV10's energies, in HSE06's gap of 1.2 eV, has (+1/0) at 0.15 eV; (0/−1) at 0.34 eV; (−1/−2) at 0.68 eV; (−2/−3) at 1.05 eV. That puts (+1/0) 1.04 eV, (0/−1) 0.85 eV, (−1/−2) 0.51 eV and (−2/−3) 0.14 eV below HSE06's conduction-band bottom.", "At a charge of −3, with two unpaired electrons and 78% of the atoms' spin on six Mo, it has 6 Te at 3.00 Å and 2 Mo at 3.61 Å, where Mo had 6 Te at 2.71 Å and 2 Mo at 3.54 Å. At a charge of −2, with one unpaired electron and 87% of the atoms' spin on six Mo, it has 6 Te at 3.02 Å and 4 Mo at 3.64 Å, where Mo had 6 Te at 2.71 Å and 4 Mo at 3.54 Å. At a charge of −1, with two unpaired electrons and 75% of the atoms' spin on six Mo, it has 6 Te at 3.01 to 3.05 Å and 2 Mo at 3.57 Å, where Mo had 6 Te at 2.71 Å and 2 Mo at 3.54 Å. At a charge of 0, with one unpaired electron and 82% of the atoms' spin on six Mo, it has 6 Te at 2.98 to 3.11 Å and 2 Mo at 3.51 Å, where Mo had 6 Te at 2.71 Å and 2 Mo at 3.54 Å, and lies 0.3 Å off the site. At a charge of +1, it has 6 Te at 2.99 to 3.10 Å and 2 Mo at 3.54 Å, where Mo had 6 Te at 2.71 Å and 2 Mo at 3.54 Å, and lies 0.4 Å off the site.", "The defect's own relaxation in DD-RSH-CAM gained 0.02 eV at +2, 0.02 eV at +1, 0.03 eV at 0, 0.05 eV at −1, 0.03 eV at −2, 0.02 eV at −3, 0.03 eV at −4 and 0.01 eV at −5.", "The following capture's numbers are only for information, and aren't settled, since its level isn't. At a charge of −2 the defect can capture a hole from the valence-band top, which frees 0.59 eV. The atoms then move, by 2.9 amu^½ Å in mass-weighted distance, and give 0.04 eV to phonons, so the emission peaks at 0.55 eV. They relax too little within the cell for the phonons' energy to be told from noise, but by a classical estimate the band is 0.11 eV wide at half its height at 300 K. As it came, that energy is 23 meV, for a Huang–Rhys factor of 1.8, which is only for information. The two states' parabolas cross 1.8 eV up, which is the classical barrier to capture without light. Any error in DD-RSH-CAM's gap passes into these energies.", "Each layer's mean position in its plane was held, since in a supercell one defect can make whole layers slide, as it couldn't in a large crystal. That near the conduction-band bottom, and at so high a charge, (−2/−3) may not lie in the gap at all, given the error of the correction for the cell's size."]}, "run_times": ["HSE06 single point, with a search for lower states, in our DFT code (54 atoms): 388 s on 8 vCPUs (AMD EPYC).", "HSE06 relaxation, with a search for lower states, in our DFT code, 14 runs (54 atoms): 198 to 5,116 s each on 8 vCPUs (AMD EPYC, Intel Xeon).", "HSE06 band edges of the host in our DFT code (6 atoms): 5 s on 16 vCPUs (AMD EPYC).", "HSE06 relaxation of the host's own cell in our DFT code (6 atoms): 12 s on 8 vCPUs (AMD EPYC).", "HSE06 band edges of the host in our DFT code (6 atoms): 23 s on 8 vCPUs (Intel Xeon).", "DD-RSH-CAM single point, with a search for lower states, in our DFT code, 2 runs (54 atoms): 519 to 895 s each on 8 vCPUs (AMD EPYC).", "DD-RSH-CAM relaxation, with a search for lower states, in our DFT code, 14 runs (54 atoms): 305 to 11,814 s each on 8 vCPUs (AMD EPYC, Intel Xeon).", "DD-RSH-CAM band edges of the host in our DFT code (6 atoms): 8 s on 16 vCPUs (AMD EPYC).", "DD-RSH-CAM relaxation of the host's own cell in our DFT code (6 atoms): 12 s on 8 vCPUs (AMD EPYC).", "DD-RSH-CAM band edges of the host in our DFT code (6 atoms): 22 s on 8 vCPUs (Intel Xeon).", "HSE06 single point, with a search for lower states, in our DFT code (54 atoms): 21 s on one H100.", "HSE06 single point of a reference in our DFT code, 2 runs (1 atoms): 9 to 11 s each on 8 vCPUs (AMD EPYC).", "r²SCAN+rVV10 single point, with a search for lower states, in our DFT code, 6 runs (54 atoms): 160 to 1,450 s each on 8 vCPUs (AMD EPYC, Intel Xeon).", "r²SCAN+rVV10 single point of a reference in our DFT code, 2 runs (1 atoms): 4 to 5 s each on 8 vCPUs (AMD EPYC).", "G₀W₀ of the host in our DFT code (6 atoms): 19 s on 16 vCPUs (AMD EPYC).", "G₀W₀ of a doped supercell in our DFT code (54 atoms): 159 s on 16 vCPUs (AMD EPYC)."]}